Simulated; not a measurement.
{"formula": "Ba3CuTi2O8", "space_group": "C2/m", "property": "relaxed structure and formation energy", "method": {"name": "r²SCAN", "program": "dft", "known_error": "On oxides and halides in our tests, it missed measured formation enthalpies by 0.07 eV per atom and volumes by 1% on average. Its competing phases and elements may have used any of our builds. Put on one zero, their energies agreed within 0.13 meV per atom in nine of ten, but about one magnetic run in fifty ended in another state."}, "notes": ["A learned potential took the relaxation's first steps, and DFT finished it. No distortion of lower symmetry was looked for, except any that an order of spins or orbitals brings, so the crystal may be unstable against one.", "The hull is built from a list of measured and predicted phases of these elements, in the same method. Most of those were relaxed by a learned potential and then loosely by DFT, which in a few left the potential's cell as it was.", "In our tests the cohesive energies of 22 transition metals missed by 0.4 eV per atom on average, and a compound carries its elements' errors in proportion.", "A label such as Ba1 counts that element's sites, in the structure's order.", "The formation energy is relative to bcc Ba, fcc Cu, ω-Ti (lower in r²SCAN than its usual form) and O₂ molecules.", "Our list of phases has no other structure of this formula, so none was compared.", "r²SCAN can choose the wrong magnetic order, or give one to a crystal that really has none."], "caution": "Some of these results are doubtful; see the notes after them.", "values": {"formation_energy_eV_per_atom": -2.894, "energy_above_hull_meV_per_atom": 76, "cohesive_energy_eV_per_atom": 5.9, "band_gap_eV": 1.29, "gap_is_direct": false, "least_direct_gap_eV": 1.31, "density_g_per_cm3": 5.36, "volume_Å3_per_atom": 15.46, "magnetic_order": "ferromagnetic", "kind_of_order_is_decided_in_this_method": false, "net_moment_μB_per_formula_unit": 1.0, "dimensions_of_bonding": 3, "is_polar": false, "nearest_neighbours_Å": {"Ti–O": 1.77, "Cu–O": 1.92, "Ba–O": 2.48}, "neighbours": {"Ba1": "12 O at 2.85 to 3.47 Å", "Ba2": "10 O (1 at 2.48 and 9 at 2.88 to 3.00 Å)", "Cu": "6 O (2 at 1.92 and 4 at 2.27 Å, the nearest two 180° apart) [CuO₆ octahedron, uneven bonds, angles 84 to 96°]", "Ti": "4 O (1 at 1.77, 2 at 1.82 and 1 at 1.84 Å) [TiO₄ tetrahedron, angles 105 to 114°]", "O1": "1 Ti at 1.84 Å, 1 Cu at 1.92 Å (Ti–O–Cu 169°) and 4 Ba (3 at 2.97 and 1 at 3.01 Å)", "O2": "1 Ti at 1.77 Å and 4 Ba (1 at 2.48, 1 at 3.10 and 2 at 3.47 Å)", "O3": "1 Ti at 1.82 Å, 1 Cu at 2.27 Å (Ti–O–Cu 162°) and 4 Ba (1 at 2.85, 2 at 2.88 and 1 at 3.00 Å)"}, "shortest_distances_of_other_pairs_Å": {"Ba–Ti": 3.21, "Ba–Cu": 3.52, "Cu–Ti": 3.74, "Ba–Ba": 3.85}, "lowest_mixture_of_other_formulas": [{"formula": "Ba2TiO4", "space_group": "P2_1/c", "share_of_atoms": 0.5, "formation_energy_eV_per_atom": -3.286, "structure_is_from": "the Materials Project"}, {"formula": "BaTiO3", "space_group": "R3m", "share_of_atoms": 0.357, "formation_energy_eV_per_atom": -3.408, "structure_is_from": "the Materials Project"}, {"formula": "CuO", "space_group": "C2/c", "share_of_atoms": 0.143, "formation_energy_eV_per_atom": -0.771, "structure_is_from": "the Materials Project"}], "energy_above_that_mixture_meV_per_atom": 76}, "structure": {"cell": {"a": 9.805, "b": 5.928, "c": 7.457, "beta": 92.57}, "sites": [["Ba", "2a", 0, 0, 0], ["Ba", "4i", 0.3351, 0, 0.3501], ["Cu", "2c", 0, 0, 0.5], ["Ti", "4i", 0.3267, 0, 0.7798], ["O", "4i", 0.1576, 0, 0.6624], ["O", "4i", 0.3166, 0, 0.0167], ["O", "8j", 0.086, 0.2561, 0.309]], "relaxed_in": "r²SCAN", "before_relaxation": {"source": "a calculated one from the Alexandria database", "space_group": "P-3m1", "cell": {"a": 5.846, "c": 7.533}, "sites": [["Ba", "1a", 0, 0, 0], ["Ba", "2d", "1/3", "2/3", 0.3493], ["Cu", "1b", 0, 0, 0.5], ["Ti", "2d", "1/3", "2/3", 0.778], ["O", "2d", "1/3", "2/3", 0.0152], ["O", "6i", 0.1662, 0.8338, 0.6807]]}}, "notes_on_the_results": {"notes": ["The lowest orders that were compared lie within 1 meV per magnetic atom of each other, so in this method the crystal would order only below about 10 K, if at all, unless other pairs of spins couple more strongly.", "The crystal's relaxation began in space group P-3m1 with 14 atoms in the primitive cell, and didn't keep that symmetry.", "Through its 12 O, Ba1 shares faces with 6 Ba and 2 Cu, edges with 6 Ba and 6 Ti, and corners with 6 Ba. Through its 10 O, Ba2 shares faces with 6 Ba, 3 Cu and 1 Ti, edges with 3 Ti, and corners with 9 Ba and 1 Ti. Through its 6 O, Cu shares faces with 8 Ba, and corners with 6 Ti. Through its 4 O, Ti shares a face with 1 Ba, edges with 6 Ba, and corners with 1 Ba and 3 Cu.", "The magnetic order is undecided, since the lowest states are too close to rank with confidence.", "The starting structure's symmetry leaves electrons in a partly filled degenerate level, so strains that split it were tried too, and led to this state.", "The band gap is indirect, from the zone-boundary point k = (0, 0, 0.5) to a point near k = (0, 0.32, 0). Both edges of the gap belong to the minority spin. The least direct gap within one spin lies at the zone-boundary point k = (0, 0, 0.5). Here k is in the reciprocal axes of the conventional cell.", "Without a U, the gap in r²SCAN of a compound with moments on an open d shell can be several times too narrow."]}, "run_times": {"relaxation_and_ground_state": ["The learned potential PET-MAD, first guess at the structure, which DFT may not use (14 atoms): 15 s on 4 vCPUs (AMD EPYC).", "r²SCAN single point, 5 runs (14 atoms, spin-polarised): from 20 s (100 k-points, light settings) to 41 s (144 k-points, light settings) on 4 vCPUs (AMD EPYC), summing to 2.4 min.", "r²SCAN single point, 4 runs (spin-polarised): from 14 s (28 atoms, 72 k-points, light settings) to 26 s (14 atoms, 525 k-points) on 16 vCPUs (AMD EPYC), summing to 73 s.", "r²SCAN relaxation (14 atoms, 240 k-points, spin-polarised, 9 steps): 1.8 min on 16 vCPUs (AMD EPYC).", "r²SCAN single point, 5 runs (14 atoms, light settings): from 10 s (144 k-points) to 30 s (84 k-points, spin-polarised) on 4 vCPUs (AMD EPYC), summing to 1.8 min.", "r²SCAN single point, 16 runs (spin-polarised): from 8 s (14 atoms, 100 k-points, light settings) to 25 s (28 atoms, 64 k-points, light settings) on 16 vCPUs (AMD EPYC), summing to 3.6 min.", "r²SCAN relaxation, 2 runs (spin-polarised): 30 s (28 atoms, 45 k-points, 8 steps) and 31 s (14 atoms, 84 k-points, 10 steps) on 16 vCPUs (AMD EPYC).", "r²SCAN single point with band energies, 2 runs (14 atoms, 180 k-points, spin-polarised): 21 s (bands at 108 k-points) and 21 s (bands at 71 k-points) on 16 vCPUs (AMD EPYC).", "Together these used 2.5 vCPU-hours."]}}